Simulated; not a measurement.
{"formula": "LaMnNiGe2", "space_group": "I-4m2", "property": "surface energy and work function", "of": {"face": "(1 0 1)", "terminations": ["Mn, with Ge at 0.48 Å beneath it as cut", "La, with Ni at 0.98 Å beneath it as cut"]}, "method": {"name": "r²SCAN on a slab", "program": "dft", "known_error": "In our r²SCAN tests on four faces of Fe and Ni, work functions were 0.25 to 1.0 eV too low, and Fe's mean surface energy matched measurement; other magnets' are untested."}, "notes": ["The slab was started in the crystal's magnetic order, and no other was tried at the face.", "The surface stress is rough: in our test on one face of a metal, it went from 0.8 to 1.9 N/m with the mesh and the thickness.", "The moments are sizes, for each element's outermost atoms, however deep those lie. Each is within a sphere whose radius is about 0.4 of its atom's shortest bond, so a change in that bond at the face changes the value by that alone.", "The cut breaks 17.0 La–Ge (3.25 Å), 12.7 La–Mn (3.34 Å), 8.5 Mn–Ni (2.97 Å), 4.2 La–Ni (3.34 Å), 4.2 Mn–Ge (2.47 Å) and 4.2 Ni–Ge (2.47 Å) bonds per nm², for the two new faces together.", "The slab's two sides differ, so its energy and stress are their means, and any pair of numbers is in the order of the terminations.", "The slab is bare and stoichiometric. A learned potential (PET-OMat) chose its cut and starting positions, from which r²SCAN relaxed it, with its middle held. A reconstruction may have been missed, and no other thickness was tried.", "The remaining notes are on the crystal's structure and ground state.", "r²SCAN can give a metal moments that are too large, or that the real one lacks, and can choose the wrong order."], "values": {"mean_surface_energy_J_per_m2": 1.39, "work_function_eV": [4.06, 2.1], "mean_tensile_surface_stress_averaged_over_directions_N_per_m": 1.1, "outer_atoms_move_out_from_slab_middle_A": [{"Mn": -0.12}, {"La": -0.26}], "moment_within_spheres_of_topmost_atoms_μB": [{"Mn": 3.84, "Ni": 0.01}, {"Mn": 3.64, "Ni": 0.16}], "their_moment_within_spheres_in_the_crystal_μB": [{"Mn": 3.65, "Ni": 0.32}, {"Mn": 3.65, "Ni": 0.32}]}, "structure": {"cell": {"a": 4.207, "c": 10.397}, "sites": [["La", "2a", 0, 0, 0], ["Mn", "2c", 0, 0.5, 0.25], ["Ni", "2d", 0, 0.5, 0.75], ["Ge", "4e", 0, 0, 0.3743]], "relaxed_in": "r²SCAN", "starting_structure": "a calculated one from the Alexandria database", "slab": {"atoms": 15, "thickness_A": 11.7, "surface_cell": {"a": 4.21, "b": 5.99, "gamma": 110.6}}}, "ground_state": {"method": "r²SCAN", "program": "dft", "energy_above_hull_meV_per_atom": 19, "magnetic_order": "ferromagnetic"}, "notes_on_the_results": {"notes": ["Another cut of this face gives 1.45 J/m², as the mean of its two sides."]}, "run_times": {"this_property": ["The learned potential PET-OMat, first guess at the structure, which DFT may not use (5 atoms): 8 s on 4 vCPUs (AMD EPYC).", "The learned potential PET-OMat, screening and relaxations of candidate slabs, 3 runs (at most 96 atoms): from 36 s (1 face) to 2.9 min (13 faces) on 16 vCPUs, summing to 4.2 min.", "r²SCAN relaxation in a fixed cell, 6 runs (spin-polarised, cell with vacuum): from 60 s (10 atoms, 81 k-points, 5 steps) to 8.2 min (40 atoms, 25 k-points, 5 steps) on 16 vCPUs, summing to 17 min.", "r²SCAN single point, 11 runs (spin-polarised): from 43 s (10 atoms, 169 k-points, cell with vacuum) to 9.2 min (40 atoms, 49 k-points, cell with vacuum) on 16 vCPUs (Intel Xeon), summing to 35 min.", "r²SCAN single point (5 atoms, 13×13×13 k-mesh, spin-polarised): 71 s on 4 vCPUs (Intel Xeon).", "Together these used 15 vCPU-hours.", "These runs were for 6 cuts of its faces together."]}}